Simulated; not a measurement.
{"formula": "HfO2", "space_group": "P4_2/nmc", "property": "a dopant's or impurity's charge states, levels and formation energy", "of": {"defect": "P on Hf's site"}, "series": ["Guests on Hf's site in HfO2 (P4_2/nmc)", "P on Hf's site in different crystals"], "results": {"r²SCAN": {"method": {"name": "r²SCAN supercell at one k-point, searched from several starting structures in PBEsol, corrected for its size, and set against HSE06's band edges", "program": "VASP 6.6.1 for the supercells and the alignment of the band edges, and our DFT code for the host's permittivities, gap in HSE06 and competing phases, with our own scripts for the search, the relaxations and the size correction", "known_error": "As it's run here, 16 levels of single donors were 0.12 eV from measured ones on average, or 39% of their mean depth. It gave no value for 4 more, which may be the harder ones. The tests of the method as it's run here weren't blind: the calculation, and our rules for which values count, were refined after results on those cases had been seen, though nothing was fitted to them. With earlier builds and no larger supercell, a blind test missed our pass mark on 20 donors, whose depths were 0.15 eV from measured ones on average (75% of the mean depth). Formation energies were checked only for 8 interstitial 3d metals in Si, and were 0.43 eV (16%) from measured ones on average, and mostly too low.", "formation_energies": "They are VASP's, and aren't shifted to our DFT code's, since no repeat in that code gave one. Only one of the host's elements is set by our DFT code's formation energy of the host. VASP's PAW files here are lighter, and on 247 binary compounds such files' formation energies differed from our DFT code's by 2% on average, but by up to 0.6 eV an ion in oxides."}, "values": {"stable_charges": null, "transition_levels": null, "formation_energy_with_fermi_level_at_valence_band_top_eV": null, "formation_energy_with_fermi_level_in_mid_gap_eV": null}}, "HSE06": {"method": {"name": "HSE06 supercell at one k-point, with the atoms relaxed from where r²SCAN left them after a search in PBEsol, and corrected for its size", "program": "Our DFT code, after the semilocal runs in VASP 6.6.1, with our own scripts for the search, the relaxations and the size correction", "known_error": "As it's run here, 19 levels of single donors were 0.10 eV from measured ones on average, or 32% of their mean depth. It gave no value for 1 more, which may be the harder ones. The tests of the method as it's run here weren't blind: the calculation, and our rules for which values count, were refined after results on those cases had been seen, though nothing was fitted to them. With an earlier build of VASP, no larger supercell and the atoms held, a blind test missed our pass mark on 20 donors, whose depths were 0.13 eV from measured ones on average (59% of the mean depth)."}, "values": {"stable_charges": null, "transition_levels": null}}, "DD-RSH-CAM": {"method": {"name": "DD-RSH-CAM supercell at one k-point, with the atoms relaxed from where r²SCAN left them after a search in PBEsol, and corrected for its size", "program": "Our DFT code, after the semilocal runs in VASP 6.6.1, with our own scripts for the search, the relaxations and the size correction", "known_error": "As it's run here, 20 levels of single donors were 0.15 eV from measured ones on average, or 50% of their mean depth, and mostly too deep. The tests of the method as it's run here weren't blind: the calculation, and our rules for which values count, were refined after results on those cases had been seen, though nothing was fitted to them. With an earlier build of VASP, no larger supercell and the atoms held, a blind test missed our pass mark on 17 donors, whose depths were 0.19 eV from measured ones on average (79% of the mean depth)."}, "values": {"stable_charges": null, "transition_levels": null}}}, "agreement": "No functional gave this defect settled charges or levels, so there are none to compare.", "explaining_quantities": {"about": "These are for the first supercell, and the charges that came out stable, except those whose energy is only an estimate. Each functional relaxes from the last one's structure, and stops once it's predicted to gain under 8 meV more (16 in r²SCAN, after its first step), so distances may be a few hundredths of an Å off its own minimum, or still the last one's. One k-point can split bonds that should be equal, by as much as 6% for a soft centre in a narrow gap, and so a splitting of that size doesn't show a real distortion. A guest's move off its site may be false too. Orbitals are Kohn–Sham ones at the supercell's one k-point, which misses the band edges, and count from that functional's own valence-band top with no correction for the cell's charge, so they aren't transition levels. The nearest atoms needn't all be bonded.", "host_band_edges_on_r²SCAN's_structure_with_the_mean_potentials_aligned": {"r²SCAN": {"valence_band_top_eV": 0.0, "conduction_band_bottom_eV": 5.25}, "HSE06": {"valence_band_top_eV": -0.68, "conduction_band_bottom_eV": 5.68}}, "r²SCAN": {"moments_and_shares": "within VASP's atomic spheres", "nearest_atoms_of_the_replaced_atom_Å": {"O": [2.05, 2.05, 2.05, 2.05, 2.39, 2.39, 2.39, 2.39]}, "by_charge": {"+1": {"is_settled": false, "nearest_atoms_Å": {"O": [1.57, 1.57, 1.57, 1.57, 2.8, 2.8, 2.8, 2.8]}, "guest_off_its_site_Å": 0.0, "largest_move_of_a_host_atom_Å": 0.49, "the_cell's_moment_μB": 0, "highest_filled_orbital": {"eV": -0.05, "percent_on_the_guest": 0}, "lowest_empty_orbital": {"eV": 5.42, "percent_on_the_guest": 0}}, "-1": {"is_settled": false, "nearest_atoms_Å": {"O": [1.63, 1.63, 1.72, 2.67, 2.84, 2.86, 2.98, 2.99]}, "guest_off_its_site_Å": 0.69, "largest_move_of_a_host_atom_Å": 0.5, "the_cell's_moment_μB": 0, "highest_filled_orbital": {"eV": 1.41, "percent_on_the_guest": 37}, "lowest_empty_orbital": {"eV": 5.36, "percent_on_the_guest": 1}}, "-3": {"is_settled": false, "nearest_atoms_Å": {"O": [1.74, 1.76, 2.31, 2.55, 2.97], "Hf": [2.91, 2.94, 2.97]}, "guest_off_its_site_Å": 1.03, "largest_move_of_a_host_atom_Å": 0.6, "the_cell's_moment_μB": 0, "highest_filled_orbital": {"eV": 2.73, "percent_on_the_guest": 40}, "lowest_empty_orbital": {"eV": 5.2, "percent_on_the_guest": 0}}}}, "HSE06": {"moments_and_shares": "Hirshfeld's and Voronoi's, in our DFT code", "nearest_atoms_of_the_replaced_atom_Å": {"O": [2.06, 2.06, 2.06, 2.07, 2.38, 2.38, 2.38, 2.38]}, "by_charge": {"+1": {"is_settled": false, "nearest_atoms_Å": {"O": [1.56, 1.56, 1.56, 1.56, 2.79, 2.79, 2.79, 2.79]}, "guest_off_its_site_Å": 0.0, "largest_move_of_a_host_atom_Å": 0.51, "the_cell's_moment_μB": 0, "highest_filled_orbital": {"eV": -0.04, "percent_on_the_guest": 0}, "lowest_empty_orbital": {"eV": 6.59, "percent_on_the_guest": 0}}, "-1": {"is_settled": false, "nearest_atoms_Å": {"O": [1.62, 1.63, 1.69, 2.67, 2.83, 2.86, 2.98, 2.99]}, "guest_off_its_site_Å": 0.68, "largest_move_of_a_host_atom_Å": 0.5, "the_cell's_moment_μB": 0, "highest_filled_orbital": {"eV": 1.64, "percent_on_the_guest": 45}, "lowest_empty_orbital": {"eV": 6.51, "percent_on_the_guest": 1}}, "-3": {"is_settled": false, "nearest_atoms_Å": {"O": [1.72, 1.74, 2.32, 2.53, 2.99], "Hf": [2.89, 2.94, 2.97]}, "guest_off_its_site_Å": 1.04, "largest_move_of_a_host_atom_Å": 0.6, "the_cell's_moment_μB": 0, "highest_filled_orbital": {"eV": 3.09, "percent_on_the_guest": 48}, "lowest_empty_orbital": {"eV": 6.36, "percent_on_the_guest": 2}}}}, "DD-RSH-CAM": {"moments_and_shares": "Hirshfeld's and Voronoi's, in our DFT code", "nearest_atoms_of_the_replaced_atom_Å": {"O": [2.06, 2.06, 2.06, 2.06, 2.38, 2.38, 2.38, 2.39]}, "by_charge": {"+1": {"is_settled": false, "nearest_atoms_Å": {"O": [1.55, 1.55, 1.55, 1.55, 2.8, 2.8, 2.8, 2.8]}, "guest_off_its_site_Å": 0.0, "largest_move_of_a_host_atom_Å": 0.52, "the_cell's_moment_μB": 0, "highest_filled_orbital": {"eV": -0.04, "percent_on_the_guest": 0}, "lowest_empty_orbital": {"eV": 7.62, "percent_on_the_guest": 0}}, "-1": {"is_settled": false, "nearest_atoms_Å": {"O": [1.6, 1.61, 1.68, 2.71, 2.86, 2.87, 3.02, 3.05]}, "guest_off_its_site_Å": 0.72, "largest_move_of_a_host_atom_Å": 0.52, "the_cell's_moment_μB": 0, "highest_filled_orbital": {"eV": 1.91, "percent_on_the_guest": 48}, "lowest_empty_orbital": {"eV": 7.5, "percent_on_the_guest": 1}}, "-3": {"is_settled": false, "nearest_atoms_Å": {"O": [1.7, 1.71, 2.35, 2.56, 3.0], "Hf": [2.92, 2.94, 2.96]}, "guest_off_its_site_Å": 1.05, "largest_move_of_a_host_atom_Å": 0.6, "the_cell's_moment_μB": 0, "highest_filled_orbital": {"eV": 3.47, "percent_on_the_guest": 49}, "lowest_empty_orbital": {"eV": 7.35, "percent_on_the_guest": 1}}}}}, "structure": {"host": {"relaxed_in": "r²SCAN", "relaxed_by": "our DFT code", "origin_choice": 2, "cell": {"a": 3.576, "c": 5.202}, "sites": [["Hf", "2a", 0.75, 0.25, 0.75], ["O", "4d", 0.25, 0.25, 0.0538]], "starting_structure": "a calculated one from the Materials Project"}, "defect_in_r²SCAN": {"supercell_vectors_Å": [[3.576, 7.153, -5.202], [3.576, 7.153, 5.202], [7.153, -3.576, -5.202]], "the_16_nearest_atoms_from_the_guest_by_charge_Å": {"+1, not settled": [["O", 0.05, 1.34, 0.83], ["O", -0.05, -1.34, 0.82], ["O", -1.34, 0.05, -0.82], ["O", 1.34, -0.05, -0.82], ["O", 2.19, -0.03, 1.74], ["O", 0.03, 2.19, -1.74], ["O", -0.04, -2.19, -1.75], ["O", -2.19, 0.04, 1.74], ["Hf", -3.55, 0.0, 0.09], ["Hf", 3.55, 0.01, 0.1], ["Hf", 0.0, -3.55, -0.1], ["Hf", -0.01, 3.56, -0.1], ["Hf", -1.8, -1.74, 2.63], ["Hf", 1.74, -1.8, -2.64], ["Hf", 1.8, 1.75, 2.63], ["Hf", -1.75, 1.81, -2.64]], "-1, not settled": [["O", -1.54, -0.15, -0.5], ["O", -0.1, 1.19, 1.11], ["O", 0.32, 1.08, -1.3], ["O", 2.44, -0.49, -0.97], ["O", 0.23, -2.53, -1.27], ["O", -1.86, -0.58, 2.09], ["O", 2.23, -0.58, 1.9], ["O", 0.14, -2.54, 1.58], ["Hf", -1.61, 1.24, -2.32], ["Hf", 0.26, 3.13, 0.29], ["O", -1.49, 2.9, -0.74], ["Hf", -3.33, -0.51, 0.48], ["Hf", 2.17, 1.17, -2.35], ["O", -1.49, -0.64, -3.08], ["Hf", -1.62, 1.32, 2.83], ["O", 2.05, 3.05, -0.68]], "-3, not settled": [["O", 1.65, -0.08, 0.53], ["O", -0.07, 1.75, 0.09], ["O", 0.09, -2.28, 0.31], ["O", -2.48, -0.14, 0.6], ["Hf", -1.65, -1.77, 1.61], ["Hf", -1.9, 1.57, 1.61], ["Hf", 1.68, 1.8, 1.66], ["O", 1.89, -0.02, -2.3], ["O", -2.09, -0.11, -2.28], ["Hf", 1.75, -2.02, 1.63], ["O", -0.16, 1.78, 2.66], ["O", -0.08, 1.93, -2.66], ["O", 0.02, -1.83, 2.79], ["O", -0.1, -2.09, -2.61], ["Hf", 3.4, -0.07, -1.02], ["O", 1.69, 0.07, 3.13]]}}}, "notes": {"on all the methods": ["Charges from +1 to −3 were calculated, in a supercell of 60 atoms whose images lie 9.5 Å apart. There, at one mean-value k-point, away from Γ, VASP relaxed 19 defect structures with PBEsol, and then, with r²SCAN, the best at each charge that the defect held. A relaxation stops, often at its first step in the second functional, once it is predicted to gain under 4 meV more in the first or 8 meV in the second (16 after its first step), and that gain is counted. One that runs out of steps may have up to 50 meV left. The size correction (after Kumagai and Oba) uses a static permittivity of 17 to 175 by axis.", "At a charge of −2 and −3 at least one starting structure didn't settle, or moved atoms too far out for this cell, and is left out.", "Only the nearest neighbours are listed, so longer bonds may be left out.", "Every value leaves out spin–orbit coupling, which in r²SCAN hardly changes the host's gap.", "The host was relaxed with its symmetry kept. On a coarser k-mesh that both codes took, VASP's gap with the supercell's PAW files differs from our DFT code's in HSE06 by −0.059 eV (−0.9%), and in DD-RSH-CAM by −0.156 eV (−2.1%). The conduction-band bottom is set by our DFT code's gap, so depths below it from VASP's cells would change by as much against VASP's own.", "DD-RSH-CAM's share of exact exchange comes from the electronic permittivity in r²SCAN, and wasn't made self-consistent. Fitted to the screening in the random-phase approximation on r²SCAN's bands, its inverse range is 1.53 Å⁻¹.", "The search can miss a lower structure. In the quickest 59 settled defects of a random sample, twelve further random starting structures at each charge that they held lowered the least energy at some Fermi level by over 0.1 eV in 8, in r²SCAN's first supercell, and by up to 1.3 eV (26% of that gap). This record's search had no such random structures.", "To scale any error here, 0.1 eV is 1.6% of this crystal's gap in HSE06. The tests and other runs of ours that the methods' notes cite mostly used earlier builds of the programs."], "on r²SCAN": ["The band edges are HSE06's, by our DFT code, 6.4 eV apart, with the top placed by VASP. Aligned by the mean electrostatic potential, HSE06's valence-band top lies 0.68 eV below r²SCAN's, and its conduction-band bottom 0.43 eV above r²SCAN's, whose gap is 5.25 eV with the supercell's settings. Unless it is said below, a deep level stays put while those edges move, so its depth changes by that edge's shift.", "The defect's levels aren't settled, since at a charge of −2 and −3 a rearrangement reached the far half of the cell. Started from the same rearrangement, the perfect supercell gains nothing that matters in PBEsol, so the rearrangement is the defect's own, and reaches too far for this cell.", "The study goes on without counting those runs of the defect, so none of the numbers below is settled. That leaves no calculated state at a charge of −2, though one there may be stable. It may lie far lower, so any formation energy below may be far too high, and any charge beyond those that were calculated is a guess. As the Fermi level rises through the gap, the defect's charge goes from +1 to −1, then −3. (+1/−1) lies 4.53 eV above the valence-band top and 1.84 eV below the conduction-band bottom. It takes more than one electron at once (negative U), and there the charge 0 lies 1.19 eV higher with its electron self-trapped (and its self-interaction taken out). (−1/−3) isn't settled: at a charge of −2, a state that holds its hole may be missing. Whatever that state's energy, the charges −1 and −3 cross 5.09 eV above the valence-band top and 1.27 eV below the conduction-band bottom. The charge of −1 may not be stable at all, since the state at a charge of −2 may lie lower. A missing state could only deepen the donor level.", "At a charge of +1, it has 4 O at 1.57 Å, where Hf had 8 O at 2.06 to 2.39 Å (of which 4 O are now 2.80 Å away). At a charge of −1, it has 3 O at 1.63 to 1.72 Å, where Hf had 8 O at 2.06 to 2.39 Å (of which 5 O are now 2.67 to 2.99 Å away), and lies 0.7 Å off the site. At a charge of −3, it has 3 O at 1.74 to 2.55 Å, where Hf had 8 O at 2.06 to 2.39 Å (of which 5 O are now 2.31 to 3.35 Å away), and lies 1.0 Å off the site.", "Formation energy, not settled: 1.09 eV with the Fermi level in mid-gap (−2.09 eV at the valence-band top and −1.95 eV at the conduction-band bottom), under the conditions of growth that favour the defect most, with chemical potentials, counted from the elements at 0 K, of 0.00 eV for P and −4.07 eV for Hf, in equilibrium with elemental P and solid Hf₂O(PO₄)₂ from the Materials Project. Where the energy is below zero, the defect would form until it had moved the Fermi level.", "These further numbers aren't settled. States at a charge of −2 and −3 aren't counted, since a rearrangement reached the far half of the cell. If they are counted, then by r²SCAN's own states, at +1, 0, −1, −2 and −3, without the trapped one, the metastable (−2/−3) lies 2.00 eV below the conduction-band bottom, (−1/−3) lies 1.53 eV below the conduction-band bottom and the uncounted state at a charge of −2 misses being stable by 0.48 eV. The distortion that traps the electron costs 3.67 eV, so that its light would peak at 2.05 eV.", "The chemical potentials rest on energies at 0 K in r²SCAN, by our DFT code, of the elements, the host and any competing phases, each relaxed within its symmetry and searched for lower magnetic states in small cells. Those phases were picked from lists of known and predicted crystals by earlier calculations and learned potentials' estimates, so one may have been missed. Unmeasured cells that seem to be only the host with a little of the guest weren't counted."], "on HSE06": ["The defect's levels aren't settled, since at a charge of −2 and −3 a rearrangement reached the far half of the cell. Started from the same rearrangement, the perfect supercell gains nothing that matters in PBEsol, so the rearrangement is the defect's own, and reaches too far for this cell. The study goes on without counting those runs of the defect, so none of the numbers below is settled. That leaves no calculated state at a charge of −2, though one there may be stable. It may lie far lower, so any formation energy below may be far too high, and any charge beyond those that were calculated is a guess.", "Our DFT code then relaxed the perfect cell and seven of the defect's structures in HSE06, on the same lattice. The perfect cell's atoms moved by up to 0.02 Å, which gained 0.04 eV, and the defect's structures were given the same moves beforehand. The valence-band top and the gap of 6.33 eV are HSE06's by our DFT code for the crystal's own cell, whose atoms were relaxed likewise, but on a k-mesh and with its symmetry kept. That narrowed the gap by 0.03 eV.", "At each structure's end our DFT code searched for a lower electronic state, with the net spin free. The atoms were held in that search, so it can miss a state that is lower only once they have moved. For the states that count it found none more than 0.03 eV lower.", "As the Fermi level rises through the gap, the defect's charge goes from +1 to −1, then −3. (+1/−1) lies 4.73 eV above the valence-band top and 1.60 eV below the conduction-band bottom. It takes more than one electron at once (negative U), and there the charge 0 lies 1.49 eV higher. (−1/−3) isn't settled: at a charge of −2, a state that holds its hole may be missing. Whatever that state's energy, the charges −1 and −3 cross 5.20 eV above the valence-band top and 1.14 eV below the conduction-band bottom. The charge of −1 may not be stable at all, since the state at a charge of −2 may lie lower.", "Counting from the valence-band top, the study from r²SCAN's energies, in HSE06's gap of 6.37 eV on r²SCAN's structure, has (+1/−1) at 4.53 eV; (−1/−3) unsettled at 5.09 eV.", "At a charge of +1, it has 4 O at 1.56 Å, where Hf had 8 O at 2.07 to 2.38 Å (of which 4 O are now 2.79 Å away). At a charge of −1, it has 3 O at 1.62 to 1.69 Å, where Hf had 8 O at 2.07 to 2.38 Å (of which 5 O are now 2.67 to 2.99 Å away), and lies 0.7 Å off the site. At a charge of −3, it has 3 O at 1.72 to 2.53 Å, where Hf had 8 O at 2.07 to 2.38 Å (of which 5 O are now 2.32 to 3.36 Å away), and lies 1.0 Å off the site.", "The defect's own relaxation in HSE06 gained 0.05 eV at +1, 0.03 eV at 0, 0.03 eV at −1 and 0.04 eV at −3.", "These further numbers aren't settled. States at a charge of −2 and −3 aren't counted, since a rearrangement reached the far half of the cell before the hybrid's own relaxation. If they are counted, then by HSE06's own states, at +1, 0, −1, −2 and −3, the metastable (−2/−3) lies 1.80 eV below the conduction-band bottom, (−1/−3) lies 1.35 eV below the conduction-band bottom and the uncounted state at a charge of −2 misses being stable by 0.45 eV."], "on DD-RSH-CAM": ["The defect's levels aren't settled, since at a charge of −2 and −3 a rearrangement reached the far half of the cell. Started from the same rearrangement, the perfect supercell gains nothing that matters in PBEsol, so the rearrangement is the defect's own, and reaches too far for this cell. The study goes on without counting those runs of the defect, so none of the numbers below is settled. That leaves no calculated state at a charge of −2, though one there may be stable. It may lie far lower, so any formation energy below may be far too high, and any charge beyond those that were calculated is a guess.", "Our DFT code then relaxed the perfect cell and seven of the defect's structures in DD-RSH-CAM, on the same lattice. The perfect cell's atoms moved by up to 0.02 Å, which gained 0.02 eV, and the defect's structures were given the same moves beforehand. The valence-band top and the gap of 7.35 eV are DD-RSH-CAM's by our DFT code for the crystal's own cell, whose atoms were relaxed likewise, but on a k-mesh and with its symmetry kept. That narrowed the gap by 0.01 eV. DD-RSH-CAM's share of exact exchange falls from 100% at short range to 21% at long range, which is the inverse of the crystal's electronic permittivity, and is half way between at 0.3 Å. Where a band edge is made of d levels whose shell isn't full, DD-RSH-CAM's gap can be far too wide: by 1 to 3 eV in the monoxides from MnO to NiO (Liu et al., 2020, J. Phys.: Condens. Matter 32, 015502). In our tests it is 0.7 eV too wide in TiO₂, whose shell is empty, and in LiCoO₂, whose cobalt has no moment, it is 6.5 eV where HSE06 gives 4.2.", "At each structure's end our DFT code searched for a lower electronic state, with the net spin free. The atoms were held in that search, so it can miss a state that is lower only once they have moved. For the states that count it found none more than 0.03 eV lower.", "As the Fermi level rises through the gap, the defect's charge goes from +1 to −1, then −3. (+1/−1) lies 5.39 eV above the valence-band top and 1.96 eV below the conduction-band bottom. It takes more than one electron at once (negative U), and there the charge 0 lies 1.56 eV higher. (−1/−3) isn't settled: at a charge of −2, a state that holds its hole may be missing. Whatever that state's energy, the charges −1 and −3 cross 5.94 eV above the valence-band top and 1.41 eV below the conduction-band bottom. The charge of −1 may not be stable at all, since the state at a charge of −2 may lie lower.", "Counting from the valence-band top, the study from r²SCAN's energies, in HSE06's gap of 6.4 eV, has (+1/−1) at 4.53 eV; (−1/−3) unsettled at 5.09 eV. That puts (+1/−1) 1.84 eV below HSE06's conduction-band bottom.", "At a charge of +1, it has 4 O at 1.55 Å, where Hf had 8 O at 2.07 to 2.38 Å (of which 4 O are now 2.80 Å away). At a charge of −1, it has 3 O at 1.60 to 1.68 Å, where Hf had 8 O at 2.07 to 2.38 Å (of which 5 O are now 2.71 to 3.05 Å away), and lies 0.7 Å off the site. At a charge of −3, it has 3 O at 1.70 to 2.56 Å, where Hf had 8 O at 2.07 to 2.38 Å (of which 5 O are now 2.35 to 3.38 Å away), and lies 1.0 Å off the site.", "The defect's own relaxation in DD-RSH-CAM gained 0.08 eV at +1, 0.07 eV at 0, 0.06 eV at −1 and 0.06 eV at −3.", "These further numbers aren't settled. States at a charge of −2 and −3 aren't counted, since a rearrangement reached the far half of the cell before the hybrid's own relaxation. If they are counted, then by DD-RSH-CAM's own states, at +1, 0, −1, −2 and −3, the metastable (−2/−3) lies 2.01 eV below the conduction-band bottom, (−1/−3) lies 1.62 eV below the conduction-band bottom and the uncounted state at a charge of −2 misses being stable by 0.39 eV."]}, "run_times": ["HSE06 single point, with a search for lower states, in our DFT code (60 atoms): 285 s on 8 vCPUs (AMD EPYC).", "HSE06 relaxation, with a search for lower states, in our DFT code, 8 runs (60 atoms): 189 to 1,364 s each on 8 vCPUs (AMD EPYC, Intel Xeon).", "HSE06 band edges of the host in our DFT code (6 atoms): 10 s on 16 vCPUs (AMD EPYC).", "HSE06 relaxation of the host's own cell in our DFT code (6 atoms): 26 s on 8 vCPUs (Intel Xeon).", "HSE06 band edges of the host in our DFT code (6 atoms): 33 s on 8 vCPUs (Intel Xeon).", "DD-RSH-CAM single point, with a search for lower states, in our DFT code (60 atoms): 470 s on 8 vCPUs (AMD EPYC).", "DD-RSH-CAM relaxation, with a search for lower states, in our DFT code, 8 runs (60 atoms): 292 to 2,186 s each on 8 vCPUs (AMD EPYC, Intel Xeon).", "DD-RSH-CAM band edges of the host in our DFT code (6 atoms): 11 s on 16 vCPUs (AMD EPYC).", "DD-RSH-CAM relaxation of the host's own cell in our DFT code (6 atoms): 35 s on 8 vCPUs (AMD EPYC).", "DD-RSH-CAM band edges of the host in our DFT code (6 atoms): 24 s on 8 vCPUs (AMD EPYC)."]}